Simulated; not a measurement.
{"formula": "HfFe6Ga6", "space_group": "Immm", "property": "orbital make-up of the electronic states", "method": {"name": "r²SCAN, with Löwdin's projections of the states", "program": "our DFT code", "known_error": "In our tests on 61 crystals, our DFT code and VASP agreed within 0.05 eV on a centre and 1 point on a share nine times in ten, but another choice of orbitals often changes a share by 10 to 60% of itself, and typically moves a centre by 0.1 eV, or by 0.3 for an early metal's d and 0.7 for a metal's p."}, "notes": ["Our DFT code projects the states on free atoms' orbitals, made orthogonal by Löwdin's method, and our own script averages over energy, so counts and shares are approximate.", "A shell's centre is the mean energy of the middle 80% of its filled states, over all its element's atoms, and its marks are the means around their 10% and 90% points. Its count includes its share of the bonds, so a formally empty shell has one too.", "Energies are from the Fermi level, and states are counted down to −12 eV, or −17 for Hf 5d, Ga 4s and Ga 4p. A shell may have gaps between its marks, so its centre is a mean and needn't be a level. Weight in a distant band can pull a mark far out, and the centre too.", "Densities of states are of both spins, and are converged to about 5%, except beside narrow peaks and in dips. Those at the Fermi level are averaged over about 0.1 eV, so beside a steep edge they take in its tail.", "The rest of the states lies in shells that aren't named, such as most elements' outer s, or in no orbital, as between the atoms. Most metals' empty p shells aren't projected on, so their neighbours' counts and shares take in part of that weight.", "These states are calculated without spin–orbit coupling, which would split Hf 5d.", "The remaining notes are on the crystal's structure and ground state.", "r²SCAN can give a metal moments that are too large, or that the real one lacks, and can choose the wrong order."], "values": {"filled_shells": {"Hf 5d": {"electrons_per_atom": 3.2, "centre_eV": -2.64, "lower_mark_eV": -6.8, "upper_mark_eV": -0.5}, "Fe 3d": {"electrons_per_atom": 6.8, "centre_eV": -2.6, "lower_mark_eV": -4.5, "upper_mark_eV": -0.8}, "Ga 4s": {"electrons_per_atom": 1.2, "centre_eV": -6.83, "lower_mark_eV": -10.0, "upper_mark_eV": -2.5}, "Ga 4p": {"electrons_per_atom": 2.4, "centre_eV": -3.68, "lower_mark_eV": -8.2, "upper_mark_eV": -0.9}}, "states_at_the_fermi_level_per_eV_per_atom": 0.37, "mean_states_per_eV_per_atom_in_ranges_from_the_fermi_level": {"−1.5 to 0 eV": 0.7, "−0.3 to 0 eV": 0.45, "0 to 0.3 eV": 0.4, "0 to 1.5 eV": 0.52}, "shares_at_the_fermi_level_percent": {"Fe 3d": 54, "Ga 4p": 25, "Hf 5d": 12, "Ga 4s": 4, "the rest": 4}, "states_at_the_fermi_level_per_eV_per_atom_of_its_element": {"Hf 5d": 0.59, "Fe 3d": 0.43, "Ga 4s": 0.033, "Ga 4p": 0.2}}, "structure": {"cell": {"a": 4.982, "b": 8.441, "c": 8.554}, "sites": [["Hf", "2a", 0, 0, 0], ["Fe", "4h", 0, 0.2584, 0.5], ["Fe", "8k", 0.25, 0.25, 0.25], ["Ga", "4g", 0, 0.3312, 0], ["Ga", "4i", 0, 0, 0.3424], ["Ga", "4j", 0.5, 0, 0.1792]], "relaxed_in": "r²SCAN", "starting_structure": "a calculated one from the Materials Project"}, "ground_state": {"method": "r²SCAN", "program": "our DFT code", "energy_above_hull_meV_per_atom": 0, "magnetic_order": "ferromagnetic"}, "notes_on_the_results": {"notes": ["Within 1.5 eV of the Fermi level the density of states, per eV and atom and averaged over about 0.1 eV, is highest (1.00) at −1.35 eV. Within 1.5 eV of the Fermi level it is lowest (0.36) at +0.05 eV."]}, "run_times": {"this_property": ["Our DFT code, r²SCAN single point with density of states (13 atoms, 8×8×8 k-mesh, 15×15×15 k-mesh for the density of states, spin-polarised): 2.6 min on 16 vCPUs (AMD EPYC)."]}}